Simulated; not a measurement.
{"series": "dissociative adsorption, as the face changes (reaction: GeH₃CH₃(g) → GeH₂CH₃* + H*; crystal: Si; cover of the other sites: H)", "what_changes": "the face", "about": "These values are gathered from the members' own records, and the series may have further members that aren't given here. A pair of members is compared in the methods that have both. The methods disagree on it if two put it in opposite orders, each by more than any stated margin, and it's otherwise too close to tell if one is within that margin. Signs are counted likewise. A percentage is null where the mean size is within the margin. Agreement between methods doesn't show that they're right.", "quantities": [{"quantity": "the barrier from the lowest earlier minimum on the surface to the saddle, in eV", "methods_and_checks": [{"for": ["(001)-2×1 with rebonded SB steps, at two neighbouring rebonded atoms at a step's foot (bare Si and bare Si)"], "about": "Plane-wave PAW DFT on slabs in the DFT code, with no zero-point terms. A learned potential proposed the structures, r²SCAN+rVV10 converged them, and any other method is a single point on those. This sort of step missed our check against measurements. Against 3 measured activation energies of hydrides' and HCl's sticking on Si(001) and Ge(001), with zero-point terms added and the lowest of our mechanisms for each, r²SCAN+rVV10 was off by 0.33 eV on average (98% of their mean size), and too low in each. On the same structures the error was 0.26 eV (77%) in HSE06-D3(BJ), 0.21 eV (62%) in rev-vdW-DF2, 0.19 eV (57%) in RPBE. An apparent activation energy of sticking is only a rough measure of the saddle's energy from the gas. RPBE has no dispersion term, so can put a state that dispersion binds, as it does a large adsorbed molecule, far too high. The methods' agreement is therefore also counted without it."}, {"for": ["(001)-2×1, at the two atoms of one dimer (bare Si and bare Si)", "(110), at two bonded surface atoms (bare Si and bare Si)"], "about": "Plane-wave PAW DFT on slabs in the DFT code, with no zero-point terms. A learned potential proposed the structures, r²SCAN+rVV10 converged them, and any other method is a single point on those. This sort of step missed our check against measurements. Against 3 measured activation energies of hydrides' and HCl's sticking on Si(001) and Ge(001), with zero-point terms added and the lowest of our mechanisms for each, r²SCAN+rVV10 was off by 0.33 eV on average (98% of their mean size), and too low in each. On the same structures the error was 0.26 eV (77%) in HSE06-D3(BJ), 0.21 eV (62%) in rev-vdW-DF2, 0.19 eV (57%) in RPBE. An apparent activation energy of sticking is only a rough measure of the saddle's energy from the gas. RPBE has no dispersion term, so can put a state that dispersion binds, as it does a large adsorbed molecule, far too high. The methods' agreement is therefore also counted without it. A value “on a cluster” is a hybrid's on the slab, corrected to the named method on a cluster that is cut from it, and so isn't independent of that hybrid's."}], "members": [{"member": "(001)-2×1 with rebonded SB steps, at two neighbouring rebonded atoms at a step's foot (bare Si and bare Si)", "r²SCAN+rVV10": 0.09, "HSE06-D3(BJ)": 0.15, "rev-vdW-DF2": 0.09, "RPBE": 0.07}, {"member": "(001)-2×1, at the two atoms of one dimer (bare Si and bare Si)", "r²SCAN+rVV10": 0.29, "CCSD(T) on a cluster": 0.38, "HSE06-D3(BJ)": 0.28, "rev-vdW-DF2": 0.32, "RPBE": 0.34, "ωB97M-V on a cluster": 0.38}, {"member": "(110), at two bonded surface atoms (bare Si and bare Si)", "r²SCAN+rVV10": 0.42, "CCSD(T) on a cluster": 0.51, "HSE06-D3(BJ)": 0.41, "rev-vdW-DF2": 0.44, "RPBE": 0.38, "ωB97M-V on a cluster": 0.52}], "agreement": {"margin": 0.03, "all methods but RPBE and CCSD(T) on a cluster and ωB97M-V on a cluster": {"on_each_member's_sign": {"agree": 3, "disagree": 0}, "on_each_pair's_order": {"agree": 3, "disagree": 0}}, "all methods": {"on_each_member's_sign": {"agree": 3, "disagree": 0}, "on_each_pair's_order": {"agree": 3, "disagree": 0}}, "HSE06-D3(BJ) against r²SCAN+rVV10": {"on_each_member's_sign": {"agree": 3, "disagree": 0}, "on_each_pair's_order": {"agree": 3, "disagree": 0}, "mean_difference": 0.0133, "mean_absolute_difference_as_percent_of_the_mean_size": 10.0, "mean_absolute_difference_in_changes_between_members_as_percent_of_their_mean_size": 21.2}, "rev-vdW-DF2 against r²SCAN+rVV10": {"on_each_member's_sign": {"agree": 3, "disagree": 0}, "on_each_pair's_order": {"agree": 3, "disagree": 0}, "mean_difference": 0.0167, "mean_absolute_difference_as_percent_of_the_mean_size": 6.3, "mean_absolute_difference_in_changes_between_members_as_percent_of_their_mean_size": 9.1}, "RPBE against r²SCAN+rVV10": {"on_each_member's_sign": {"agree": 3, "disagree": 0}, "on_each_pair's_order": {"agree": 3, "disagree": 0}, "mean_difference": -0.00333, "mean_absolute_difference_as_percent_of_the_mean_size": 13.8, "mean_absolute_difference_in_changes_between_members_as_percent_of_their_mean_size": 27.3}, "CCSD(T) on a cluster against r²SCAN+rVV10": {"on_each_member's_sign": {"agree": 2, "disagree": 0}, "on_each_pair's_order": {"agree": 1, "disagree": 0}, "mean_difference": 0.09, "mean_absolute_difference_as_percent_of_the_mean_size": 25.4, "mean_absolute_difference_in_changes_between_members_as_percent_of_their_mean_size": 0.0}, "ωB97M-V on a cluster against r²SCAN+rVV10": {"on_each_member's_sign": {"agree": 2, "disagree": 0}, "on_each_pair's_order": {"agree": 1, "disagree": 0}, "mean_difference": 0.095, "mean_absolute_difference_as_percent_of_the_mean_size": 26.8, "mean_absolute_difference_in_changes_between_members_as_percent_of_their_mean_size": 7.7}}}, {"quantity": "the largest rise on the whole way from the reactants to the products, any desorption included, in eV", "methods_and_checks": [{"for": ["(001)-2×1 with rebonded SB steps, at two neighbouring rebonded atoms at a step's foot (bare Si and bare Si)"], "about": "Plane-wave PAW DFT on slabs in the DFT code, with no zero-point terms. A learned potential proposed the structures, r²SCAN+rVV10 converged them, and any other method is a single point on those. This sort of step missed our check against measurements. Against 3 measured activation energies of hydrides' and HCl's sticking on Si(001) and Ge(001), with zero-point terms added and the lowest of our mechanisms for each, r²SCAN+rVV10 was off by 0.33 eV on average (98% of their mean size), and too low in each. On the same structures the error was 0.26 eV (77%) in HSE06-D3(BJ), 0.21 eV (62%) in rev-vdW-DF2, 0.19 eV (57%) in RPBE. An apparent activation energy of sticking is only a rough measure of the saddle's energy from the gas. RPBE has no dispersion term, so can put a state that dispersion binds, as it does a large adsorbed molecule, far too high. The methods' agreement is therefore also counted without it."}, {"for": ["(001)-2×1, at the two atoms of one dimer (bare Si and bare Si)", "(110), at two bonded surface atoms (bare Si and bare Si)"], "about": "Plane-wave PAW DFT on slabs in the DFT code, with no zero-point terms. A learned potential proposed the structures, r²SCAN+rVV10 converged them, and any other method is a single point on those. This sort of step missed our check against measurements. Against 3 measured activation energies of hydrides' and HCl's sticking on Si(001) and Ge(001), with zero-point terms added and the lowest of our mechanisms for each, r²SCAN+rVV10 was off by 0.33 eV on average (98% of their mean size), and too low in each. On the same structures the error was 0.26 eV (77%) in HSE06-D3(BJ), 0.21 eV (62%) in rev-vdW-DF2, 0.19 eV (57%) in RPBE. An apparent activation energy of sticking is only a rough measure of the saddle's energy from the gas. RPBE has no dispersion term, so can put a state that dispersion binds, as it does a large adsorbed molecule, far too high. The methods' agreement is therefore also counted without it. A value “on a cluster” is a hybrid's on the slab, corrected to the named method on a cluster that is cut from it, and so isn't independent of that hybrid's."}], "members": [{"member": "(001)-2×1 with rebonded SB steps, at two neighbouring rebonded atoms at a step's foot (bare Si and bare Si)", "r²SCAN+rVV10": 0.09, "HSE06-D3(BJ)": 0.15, "rev-vdW-DF2": 0.09, "RPBE": 0.07}, {"member": "(001)-2×1, at the two atoms of one dimer (bare Si and bare Si)", "r²SCAN+rVV10": 0.29, "CCSD(T) on a cluster": 0.38, "HSE06-D3(BJ)": 0.28, "rev-vdW-DF2": 0.32, "RPBE": 0.34, "ωB97M-V on a cluster": 0.38}, {"member": "(110), at two bonded surface atoms (bare Si and bare Si)", "r²SCAN+rVV10": 0.42, "CCSD(T) on a cluster": 0.51, "HSE06-D3(BJ)": 0.41, "rev-vdW-DF2": 0.44, "RPBE": 0.45, "ωB97M-V on a cluster": 0.52}], "agreement": {"margin": 0.03, "all methods but RPBE and CCSD(T) on a cluster and ωB97M-V on a cluster": {"on_each_member's_sign": {"agree": 3, "disagree": 0}, "on_each_pair's_order": {"agree": 3, "disagree": 0}}, "all methods": {"on_each_member's_sign": {"agree": 3, "disagree": 0}, "on_each_pair's_order": {"agree": 3, "disagree": 0}}, "HSE06-D3(BJ) against r²SCAN+rVV10": {"on_each_member's_sign": {"agree": 3, "disagree": 0}, "on_each_pair's_order": {"agree": 3, "disagree": 0}, "mean_difference": 0.0133, "mean_absolute_difference_as_percent_of_the_mean_size": 10.0, "mean_absolute_difference_in_changes_between_members_as_percent_of_their_mean_size": 21.2}, "rev-vdW-DF2 against r²SCAN+rVV10": {"on_each_member's_sign": {"agree": 3, "disagree": 0}, "on_each_pair's_order": {"agree": 3, "disagree": 0}, "mean_difference": 0.0167, "mean_absolute_difference_as_percent_of_the_mean_size": 6.3, "mean_absolute_difference_in_changes_between_members_as_percent_of_their_mean_size": 9.1}, "RPBE against r²SCAN+rVV10": {"on_each_member's_sign": {"agree": 3, "disagree": 0}, "on_each_pair's_order": {"agree": 3, "disagree": 0}, "mean_difference": 0.02, "mean_absolute_difference_as_percent_of_the_mean_size": 12.5, "mean_absolute_difference_in_changes_between_members_as_percent_of_their_mean_size": 21.2}, "CCSD(T) on a cluster against r²SCAN+rVV10": {"on_each_member's_sign": {"agree": 2, "disagree": 0}, "on_each_pair's_order": {"agree": 1, "disagree": 0}, "mean_difference": 0.09, "mean_absolute_difference_as_percent_of_the_mean_size": 25.4, "mean_absolute_difference_in_changes_between_members_as_percent_of_their_mean_size": 0.0}, "ωB97M-V on a cluster against r²SCAN+rVV10": {"on_each_member's_sign": {"agree": 2, "disagree": 0}, "on_each_pair's_order": {"agree": 1, "disagree": 0}, "mean_difference": 0.095, "mean_absolute_difference_as_percent_of_the_mean_size": 26.8, "mean_absolute_difference_in_changes_between_members_as_percent_of_their_mean_size": 7.7}}}, {"quantity": "the saddle's energy from the gas, in eV", "methods_and_checks": [{"for": ["(001)-2×1 with rebonded SB steps, at two neighbouring rebonded atoms at a step's foot (bare Si and bare Si)"], "about": "Plane-wave PAW DFT on slabs in the DFT code, with no zero-point terms. A learned potential proposed the structures, r²SCAN+rVV10 converged them, and any other method is a single point on those. This sort of step missed our check against measurements. Against 3 measured activation energies of hydrides' and HCl's sticking on Si(001) and Ge(001), with zero-point terms added and the lowest of our mechanisms for each, r²SCAN+rVV10 was off by 0.33 eV on average (98% of their mean size), and too low in each. On the same structures the error was 0.26 eV (77%) in HSE06-D3(BJ), 0.21 eV (62%) in rev-vdW-DF2, 0.19 eV (57%) in RPBE. An apparent activation energy of sticking is only a rough measure of the saddle's energy from the gas. RPBE has no dispersion term, so can put a state that dispersion binds, as it does a large adsorbed molecule, far too high. The methods' agreement is therefore also counted without it."}, {"for": ["(001)-2×1, at the two atoms of one dimer (bare Si and bare Si)", "(110), at two bonded surface atoms (bare Si and bare Si)"], "about": "Plane-wave PAW DFT on slabs in the DFT code, with no zero-point terms. A learned potential proposed the structures, r²SCAN+rVV10 converged them, and any other method is a single point on those. This sort of step missed our check against measurements. Against 3 measured activation energies of hydrides' and HCl's sticking on Si(001) and Ge(001), with zero-point terms added and the lowest of our mechanisms for each, r²SCAN+rVV10 was off by 0.33 eV on average (98% of their mean size), and too low in each. On the same structures the error was 0.26 eV (77%) in HSE06-D3(BJ), 0.21 eV (62%) in rev-vdW-DF2, 0.19 eV (57%) in RPBE. An apparent activation energy of sticking is only a rough measure of the saddle's energy from the gas. RPBE has no dispersion term, so can put a state that dispersion binds, as it does a large adsorbed molecule, far too high. The methods' agreement is therefore also counted without it. A value “on a cluster” is a hybrid's on the slab, corrected to the named method on a cluster that is cut from it, and so isn't independent of that hybrid's."}], "members": [{"member": "(001)-2×1 with rebonded SB steps, at two neighbouring rebonded atoms at a step's foot (bare Si and bare Si)", "r²SCAN+rVV10": -0.3, "HSE06-D3(BJ)": -0.39, "rev-vdW-DF2": -0.5, "RPBE": 0.02}, {"member": "(001)-2×1, at the two atoms of one dimer (bare Si and bare Si)", "r²SCAN+rVV10": -0.22, "CCSD(T) on a cluster": -0.07, "HSE06-D3(BJ)": -0.35, "rev-vdW-DF2": -0.16, "RPBE": 0.31, "ωB97M-V on a cluster": -0.18}, {"member": "(110), at two bonded surface atoms (bare Si and bare Si)", "r²SCAN+rVV10": -0.15, "CCSD(T) on a cluster": -0.01, "HSE06-D3(BJ)": -0.25, "rev-vdW-DF2": -0.08, "RPBE": 0.45, "ωB97M-V on a cluster": -0.08}], "agreement": {"margin": 0.03, "all methods but RPBE and CCSD(T) on a cluster and ωB97M-V on a cluster": {"on_each_member's_sign": {"agree": 3, "disagree": 0}, "on_each_pair's_order": {"agree": 3, "disagree": 0}}, "all methods": {"on_each_member's_sign": {"agree": 0, "disagree": 2, "too_close_to_tell": 1}, "on_each_pair's_order": {"agree": 3, "disagree": 0}}, "HSE06-D3(BJ) against r²SCAN+rVV10": {"on_each_member's_sign": {"agree": 3, "disagree": 0}, "on_each_pair's_order": {"agree": 3, "disagree": 0}, "mean_difference": -0.107, "mean_absolute_difference_as_percent_of_the_mean_size": 47.8, "mean_absolute_difference_in_changes_between_members_as_percent_of_their_mean_size": 26.7}, "rev-vdW-DF2 against r²SCAN+rVV10": {"on_each_member's_sign": {"agree": 3, "disagree": 0}, "on_each_pair's_order": {"agree": 3, "disagree": 0}, "mean_difference": -0.0233, "mean_absolute_difference_as_percent_of_the_mean_size": 49.3, "mean_absolute_difference_in_changes_between_members_as_percent_of_their_mean_size": 180.0}, "RPBE against r²SCAN+rVV10": {"on_each_member's_sign": {"agree": 0, "disagree": 2, "too_close_to_tell": 1}, "on_each_pair's_order": {"agree": 3, "disagree": 0}, "mean_difference": 0.483, "mean_absolute_difference_as_percent_of_the_mean_size": 216.4, "mean_absolute_difference_in_changes_between_members_as_percent_of_their_mean_size": 186.7}, "CCSD(T) on a cluster against r²SCAN+rVV10": {"on_each_member's_sign": {"agree": 1, "disagree": 0, "too_close_to_tell": 1}, "on_each_pair's_order": {"agree": 1, "disagree": 0}, "mean_difference": 0.145, "mean_absolute_difference_as_percent_of_the_mean_size": 78.4, "mean_absolute_difference_in_changes_between_members_as_percent_of_their_mean_size": 14.3}, "ωB97M-V on a cluster against r²SCAN+rVV10": {"on_each_member's_sign": {"agree": 2, "disagree": 0}, "on_each_pair's_order": {"agree": 1, "disagree": 0}, "mean_difference": 0.055, "mean_absolute_difference_as_percent_of_the_mean_size": 29.7, "mean_absolute_difference_in_changes_between_members_as_percent_of_their_mean_size": 42.9}}}, {"quantity": "the adsorption energy, in eV", "methods_and_checks": [{"for": ["(001)-2×1 with rebonded SB steps, at two neighbouring rebonded atoms at a step's foot (bare Si and bare Si)"], "about": "Plane-wave PAW DFT on slabs in the DFT code, with no zero-point terms. A learned potential proposed the structures, r²SCAN+rVV10 converged them, and any other method is a single point on those. This sort of step missed our check against measurements. Against 3 measured activation energies of hydrides' and HCl's sticking on Si(001) and Ge(001), with zero-point terms added and the lowest of our mechanisms for each, r²SCAN+rVV10 was off by 0.33 eV on average (98% of their mean size), and too low in each. On the same structures the error was 0.26 eV (77%) in HSE06-D3(BJ), 0.21 eV (62%) in rev-vdW-DF2, 0.19 eV (57%) in RPBE. An apparent activation energy of sticking is only a rough measure of the saddle's energy from the gas. RPBE has no dispersion term, so can put a state that dispersion binds, as it does a large adsorbed molecule, far too high. The methods' agreement is therefore also counted without it."}, {"for": ["(001)-2×1, at the two atoms of one dimer (bare Si and bare Si)", "(110), at two bonded surface atoms (bare Si and bare Si)"], "about": "Plane-wave PAW DFT on slabs in the DFT code, with no zero-point terms. A learned potential proposed the structures, r²SCAN+rVV10 converged them, and any other method is a single point on those. This sort of step missed our check against measurements. Against 3 measured activation energies of hydrides' and HCl's sticking on Si(001) and Ge(001), with zero-point terms added and the lowest of our mechanisms for each, r²SCAN+rVV10 was off by 0.33 eV on average (98% of their mean size), and too low in each. On the same structures the error was 0.26 eV (77%) in HSE06-D3(BJ), 0.21 eV (62%) in rev-vdW-DF2, 0.19 eV (57%) in RPBE. An apparent activation energy of sticking is only a rough measure of the saddle's energy from the gas. RPBE has no dispersion term, so can put a state that dispersion binds, as it does a large adsorbed molecule, far too high. The methods' agreement is therefore also counted without it. A value “on a cluster” is a hybrid's on the slab, corrected to the named method on a cluster that is cut from it, and so isn't independent of that hybrid's."}], "members": [{"member": "(001)-2×1 with rebonded SB steps, at two neighbouring rebonded atoms at a step's foot (bare Si and bare Si)", "r²SCAN+rVV10": -0.39, "HSE06-D3(BJ)": -0.53, "rev-vdW-DF2": -0.59, "RPBE": 0.08}, {"member": "(001)-2×1, at the two atoms of one dimer (bare Si and bare Si)", "r²SCAN+rVV10": -0.51, "CCSD(T) on a cluster": -0.45, "HSE06-D3(BJ)": -0.63, "rev-vdW-DF2": -0.48, "RPBE": -0.03, "ωB97M-V on a cluster": -0.56}, {"member": "(110), at two bonded surface atoms (bare Si and bare Si)", "r²SCAN+rVV10": -0.57, "CCSD(T) on a cluster": -0.52, "HSE06-D3(BJ)": -0.67, "rev-vdW-DF2": -0.52, "RPBE": 0.07, "ωB97M-V on a cluster": -0.6}], "agreement": {"margin": 0.03, "all methods but RPBE and CCSD(T) on a cluster and ωB97M-V on a cluster": {"on_each_member's_sign": {"agree": 3, "disagree": 0}, "on_each_pair's_order": {"agree": 1, "disagree": 2}}, "all methods": {"on_each_member's_sign": {"agree": 0, "disagree": 2, "too_close_to_tell": 1}, "on_each_pair's_order": {"agree": 0, "disagree": 3}}, "HSE06-D3(BJ) against r²SCAN+rVV10": {"on_each_member's_sign": {"agree": 3, "disagree": 0}, "on_each_pair's_order": {"agree": 3, "disagree": 0}, "mean_difference": -0.12, "mean_absolute_difference_as_percent_of_the_mean_size": 24.5, "mean_absolute_difference_in_changes_between_members_as_percent_of_their_mean_size": 22.2}, "rev-vdW-DF2 against r²SCAN+rVV10": {"on_each_member's_sign": {"agree": 3, "disagree": 0}, "on_each_pair's_order": {"agree": 1, "disagree": 2}, "mean_difference": -0.04, "mean_absolute_difference_as_percent_of_the_mean_size": 19.0, "mean_absolute_difference_in_changes_between_members_as_percent_of_their_mean_size": 138.9}, "RPBE against r²SCAN+rVV10": {"on_each_member's_sign": {"agree": 0, "disagree": 2, "too_close_to_tell": 1}, "on_each_pair's_order": {"agree": 1, "disagree": 1, "too_close_to_tell": 1}, "mean_difference": 0.53, "mean_absolute_difference_as_percent_of_the_mean_size": 108.2, "mean_absolute_difference_in_changes_between_members_as_percent_of_their_mean_size": 94.4}, "CCSD(T) on a cluster against r²SCAN+rVV10": {"on_each_member's_sign": {"agree": 2, "disagree": 0}, "on_each_pair's_order": {"agree": 1, "disagree": 0}, "mean_difference": 0.055, "mean_absolute_difference_as_percent_of_the_mean_size": 10.2, "mean_absolute_difference_in_changes_between_members_as_percent_of_their_mean_size": 16.7}, "ωB97M-V on a cluster against r²SCAN+rVV10": {"on_each_member's_sign": {"agree": 2, "disagree": 0}, "on_each_pair's_order": {"agree": 1, "disagree": 0}, "mean_difference": -0.04, "mean_absolute_difference_as_percent_of_the_mean_size": 7.4, "mean_absolute_difference_in_changes_between_members_as_percent_of_their_mean_size": 33.3}}}, {"quantity": "the reaction energy, in eV", "methods_and_checks": [{"for": ["(001)-2×1 with rebonded SB steps, at two neighbouring rebonded atoms at a step's foot (bare Si and bare Si)"], "about": "Plane-wave PAW DFT on slabs in the DFT code, with no zero-point terms. A learned potential proposed the structures, r²SCAN+rVV10 converged them, and any other method is a single point on those. This sort of step missed our check against measurements. Against 3 measured activation energies of hydrides' and HCl's sticking on Si(001) and Ge(001), with zero-point terms added and the lowest of our mechanisms for each, r²SCAN+rVV10 was off by 0.33 eV on average (98% of their mean size), and too low in each. On the same structures the error was 0.26 eV (77%) in HSE06-D3(BJ), 0.21 eV (62%) in rev-vdW-DF2, 0.19 eV (57%) in RPBE. An apparent activation energy of sticking is only a rough measure of the saddle's energy from the gas. RPBE has no dispersion term, so can put a state that dispersion binds, as it does a large adsorbed molecule, far too high. The methods' agreement is therefore also counted without it."}, {"for": ["(001)-2×1, at the two atoms of one dimer (bare Si and bare Si)", "(110), at two bonded surface atoms (bare Si and bare Si)"], "about": "Plane-wave PAW DFT on slabs in the DFT code, with no zero-point terms. A learned potential proposed the structures, r²SCAN+rVV10 converged them, and any other method is a single point on those. This sort of step missed our check against measurements. Against 3 measured activation energies of hydrides' and HCl's sticking on Si(001) and Ge(001), with zero-point terms added and the lowest of our mechanisms for each, r²SCAN+rVV10 was off by 0.33 eV on average (98% of their mean size), and too low in each. On the same structures the error was 0.26 eV (77%) in HSE06-D3(BJ), 0.21 eV (62%) in rev-vdW-DF2, 0.19 eV (57%) in RPBE. An apparent activation energy of sticking is only a rough measure of the saddle's energy from the gas. RPBE has no dispersion term, so can put a state that dispersion binds, as it does a large adsorbed molecule, far too high. The methods' agreement is therefore also counted without it. A value “on a cluster” is a hybrid's on the slab, corrected to the named method on a cluster that is cut from it, and so isn't independent of that hybrid's."}], "members": [{"member": "(001)-2×1 with rebonded SB steps, at two neighbouring rebonded atoms at a step's foot (bare Si and bare Si)", "r²SCAN+rVV10": -2.68, "HSE06-D3(BJ)": -2.82, "rev-vdW-DF2": -2.66, "RPBE": -2.16}, {"member": "(001)-2×1, at the two atoms of one dimer (bare Si and bare Si)", "r²SCAN+rVV10": -2.57, "CCSD(T) on a cluster": -2.59, "HSE06-D3(BJ)": -2.67, "rev-vdW-DF2": -2.36, "RPBE": -1.84, "ωB97M-V on a cluster": -2.65}, {"member": "(110), at two bonded surface atoms (bare Si and bare Si)", "r²SCAN+rVV10": -2.55, "HSE06-D3(BJ)": -2.64, "rev-vdW-DF2": -2.32, "RPBE": -1.75}], "agreement": {"margin": 0.03, "all methods but RPBE and CCSD(T) on a cluster and ωB97M-V on a cluster": {"on_each_member's_sign": {"agree": 3, "disagree": 0}, "on_each_pair's_order": {"agree": 2, "disagree": 0, "too_close_to_tell": 1}}, "all methods": {"on_each_member's_sign": {"agree": 3, "disagree": 0}, "on_each_pair's_order": {"agree": 2, "disagree": 0, "too_close_to_tell": 1}}, "HSE06-D3(BJ) against r²SCAN+rVV10": {"on_each_member's_sign": {"agree": 3, "disagree": 0}, "on_each_pair's_order": {"agree": 2, "disagree": 0, "too_close_to_tell": 1}, "mean_difference": -0.11, "mean_absolute_difference_as_percent_of_the_mean_size": 4.2, "mean_absolute_difference_in_changes_between_members_as_percent_of_their_mean_size": 38.5}, "rev-vdW-DF2 against r²SCAN+rVV10": {"on_each_member's_sign": {"agree": 3, "disagree": 0}, "on_each_pair's_order": {"agree": 2, "disagree": 0, "too_close_to_tell": 1}, "mean_difference": 0.153, "mean_absolute_difference_as_percent_of_the_mean_size": 5.9, "mean_absolute_difference_in_changes_between_members_as_percent_of_their_mean_size": 161.5}, "RPBE against r²SCAN+rVV10": {"on_each_member's_sign": {"agree": 3, "disagree": 0}, "on_each_pair's_order": {"agree": 2, "disagree": 0, "too_close_to_tell": 1}, "mean_difference": 0.683, "mean_absolute_difference_as_percent_of_the_mean_size": 26.3, "mean_absolute_difference_in_changes_between_members_as_percent_of_their_mean_size": 215.4}}}]}